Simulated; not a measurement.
{"formula": "EuPO4", "space_group": "P2_1/c", "property": "relaxed structure and ground state", "method": {"name": "PBEsol", "program": "dft", "in_general": "The crystal is relaxed with density functional theory in a plane-wave PAW code, using PBEsol, a GGA functional, with spin. DFT starts from a learned potential's guess (PET-MAD or PET-OMat) where that lies near the starting structure, and from the starting structure too where the guess goes far. A few collinear magnetic orders are tried wherever a moment survives, and the relaxation keeps the starting symmetry unless such an order lowers it. All this is at 0 K, for perfectly ordered crystals, without zero-point energy, spin–orbit coupling, a Hubbard U or long-range dispersion forces.", "caveats": ["PBEsol puts Eu's filled 4f levels too high, which narrows the gap of a compound of divalent Eu or closes it, and its volume can be 10% too small.", "The ground state's runs didn't search the filling of the open d or f shell, so a state of lower energy, perhaps with a gap, may have been missed."]}, "notes": ["PBEsol puts Eu's filled 4f levels too high, which narrows the gap of a compound of divalent Eu or closes it, and its volume can be 10% too small."], "caution": "Some of these results are doubtful; see the notes after them.", "structure": {"cell": {"a": 6.34, "b": 6.896, "c": 8.024, "beta": 126.05}, "sites": [["Eu", "4e", 0.183, 0.1581, 0.2826], ["P", "4e", 0.3085, 0.6633, 0.1956], ["O", "4e", 0.1151, 0.6638, 0.6156], ["O", "4e", 0.1875, 0.504, 0.2505], ["O", "4e", 0.3386, 0.604, 0.0247], ["O", "4e", 0.409, 0.2133, 0.1235]], "relaxed_in": "PBEsol", "starting_structure": "a measured one from the Crystallography Open Database", "before_relaxation": {"space_group": "P2_1/c", "cell": {"a": 6.349, "b": 6.862, "c": 8.017, "beta": 126.26}, "sites": [["Eu", "4e", 0.1839, 0.156, 0.2815], ["P", "4e", 0.3101, 0.6615, 0.1971], ["O", "4e", 0.1184, 0.665, 0.6167], ["O", "4e", 0.1896, 0.5012, 0.2487], ["O", "4e", 0.3373, 0.6022, 0.0257], ["O", "4e", 0.4085, 0.2135, 0.1204]]}}, "values": {"volume_Å3_per_atom": 11.82, "density_g_per_cm3": 5.78, "formation_energy_eV_per_atom": -2.81, "band_gap_eV": 0.0, "magnetic_order": "ferromagnetic", "net_spin_moment_μB_per_formula_unit": 6.0, "largest_atomic_spin_moment_μB": 6.04}, "measured": ["Measured at an unlisted temperature: a = 6.349 Å, b = 6.862 Å, c = 8.017 Å and β = 126.26° (Ni et al., American Mineralogist 80, 21, 1995; COD 9001652). The relaxed volume is 0.7% larger. In the measured cell, the relaxed fractional coordinates put every atom within 0.04 Å of its measured place."], "notes_on_the_results": {"notes": ["Relaxed EuPO₄: space group P2_1/c, 24 atoms in the primitive cell, 11.82 Å³ per atom, 5.78 g/cm³", "Neighbours: Eu has 9 O at 2.39 to 2.75 Å [1 more O at 3.18 Å]. P has 4 O (1 at 1.54 and 3 at 1.55 Å). O1 has 1 P at 1.55 Å and 3 Eu (1 at 2.50, 1 at 2.58 and 1 at 2.75 Å). O2 has 1 P at 1.55 Å and 2 Eu at 2.40 and 2.45 Å. O3 has 1 P at 1.55 Å and 2 Eu at 2.40 and 2.49 Å. O4 has 1 P at 1.54 Å and 2 Eu at 2.39 and 2.45 Å.", "Formation energy: −2.810 eV per atom, from bcc Eu (space group Im-3m, antiferromagnetic in PBEsol), black P (space group Cmce; measured enthalpies start from red P or else from white P, which lies higher) and O₂ molecules.", "A moment of about 6 μB marks Eu as trivalent, or nearly so. The real trivalent ion has no moment in its ground state, since its orbital moment, which is left out here, cancels its spin. Functionals also tend to put its one empty majority-spin 4f level too low, which can make a gap far too narrow.", "Magnetism: ferromagnetic, with a net moment of 6.00 μB per formula unit (μ₀M = 0.986 T). The moments within atomic spheres, whose radii are about 0.4 of each atom's shortest bond and so grow with it, are Eu 6.04, O1 −0.03, O2 −0.04, O3 −0.05, O4 −0.06 μB.", "This is the lowest state found from 13 collinear starts. On the structure relaxed from parallel spins, rougher runs with fewer k-points give the states these energies in meV per Eu, by the share of Eu–Eu pairs that are opposed: parallel, 0; none at 4.01 Å, half at 4.07 Å and half at 4.28 Å, +26; all at 4.01 Å, none at 4.07 Å and all at 4.28 Å, +26; half at 4.01 Å, none at 4.07 Å and all at 4.28 Å, +29. With each relaxed and with the full k-points, the best other state lies 25 meV per Eu higher. The list leaves out further states, from +30 up.", "Band gap (PBEsol): none, as the valence and conduction bands overlap, by at least 0.08 eV. The density of states at the Fermi level, averaged over about 0.1 eV, is 1.37 per eV per atom. Its spin polarisation is 100%, in favour of the majority spin. It is a half-metal: the minority spin has a gap of 4.48 eV, with the Fermi level 0.54 eV above the gap's lower edge. But PBEsol puts europium's filled 4f states too high, which often closes a gap, and makes what is said of the two spins unreliable. The electrons here nearly fill whole bands, so the real crystal may well be a semiconductor."], "on_the_method": {"caveats": ["A moment of about 6 μB marks Eu as trivalent, or nearly so. The real trivalent ion has no moment in its ground state, since its orbital moment, which is left out here, cancels its spin. Functionals also tend to put its one empty majority-spin 4f level too low, which can make a gap far too narrow.", "The density of states at the Fermi level, averaged over about 0.1 eV, is 1.37 per eV per atom. Its spin polarisation is 100%, in favour of the majority spin. It is a half-metal: the minority spin has a gap of 4.48 eV, with the Fermi level 0.54 eV above the gap's lower edge. But PBEsol puts europium's filled 4f states too high, which often closes a gap, and makes what is said of the two spins unreliable."]}}, "run_times": {"this_calculation": ["The learned potential PET-OMat, first guess at the structure, which DFT may not use (24 atoms): 8 s on 4 vCPUs (AMD EPYC).", "PBEsol single point (24 atoms, 36 k-points, spin-polarised): 12 s on 4 vCPUs (AMD EPYC).", "PBEsol single point, 20 runs (spin-polarised): from 7 s (24 atoms, 72 k-points, light settings) to 91 s (48 atoms, 160 k-points) on 16 vCPUs, summing to 9.0 min.", "PBEsol relaxation, 3 runs (spin-polarised): from 38 s (24 atoms, 150 k-points, 6 steps) to 53 s (48 atoms, 72 k-points, 5 steps) on 16 vCPUs (AMD EPYC), summing to 2.2 min.", "PBEsol single point with band energies, 2 runs (24 atoms, 320 k-points, spin-polarised): 36 s (bands at 41 k-points) and 1.7 min (bands at 246 k-points) on 16 vCPUs.", "Together these used 3.6 vCPU-hours."]}}